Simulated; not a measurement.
{"formula": "LiPuBr6", "space_group": "C2/m", "property": "relaxed structure and formation energy", "method": {"name": "r²SCAN+rVV10", "program": "dft", "known_error": "On compounds of Pa to Cm in our tests, with or without rVV10, it missed over 50 measured formation enthalpies by 0.07 to 0.08 eV per atom and 147 volumes by 2.2% on average."}, "notes": ["A learned potential took the relaxation's first steps, and DFT finished it. No distortion of lower symmetry was looked for, except any that an order of spins or orbitals brings, so the crystal may be unstable against one.", "The values with spin–orbit coupling rest on a further run, with no atom moved and the spins started along c. All the others leave it out. With Pa to Cm we haven't tested the coupling's effect on the formation energy against measurement, and it can differ much between functionals and between programs.", "The hull is built from a list of measured and predicted phases of these elements, in the same method. Most of those were relaxed by a learned potential and then loosely by DFT, which in a few left the potential's cell as it was.", "In our tests the cohesive energies of Th to Cm missed by up to 1 eV per atom.", "The density takes Pu's mass number as 244.", "A label such as Br1 counts that element's sites, in the structure's order.", "The formation energy is relative to bcc Li, distorted δ-Pu (not its usual form, antiferromagnetic in r²SCAN+rVV10, unlike the real metal) and solid Br₂.", "Our list of phases has no other structure of this formula, so none was compared.", "A partly filled 5f shell has several states in r²SCAN, and a calculation can end in one that is up to 0.1 eV per atom above the lowest, with another gap and another ranking of the magnetic orders.", "The moments on plutonium are the spins alone, without the orbital moment, which opposes the spin and is usually as large or larger. The real moments on plutonium, and their order, may be quite different, or they may vanish.", "Plutonium has no stable isotope, so this crystal is radioactive.", "Its gap is called direct or indirect in the zone of the magnetic cell, which is twice as large as the crystal's primitive cell and folds its bands. r²SCAN puts the filled 5f levels of plutonium too high and the empty ones too low, so the real gap may be much wider than r²SCAN's, as it was by 1.5 to 2 eV in our tests of three dioxides.", "r²SCAN+rVV10 can choose the wrong magnetic order, or give one to a crystal that really has none."], "values": {"formation_energy_eV_per_atom": -1.345, "energy_above_hull_meV_per_atom": 84, "cohesive_energy_eV_per_atom": 3.12, "band_gap_eV": 0.74, "gap_is_direct": false, "least_direct_gap_eV": 0.75, "density_g_per_cm3": 4.97, "volume_Å3_per_atom": 30.49, "magnetic_order": "antiferromagnetic", "kind_of_order_is_decided_in_this_method": true, "net_moment_μB_per_formula_unit": 0.0, "formation_energy_with_spin_orbit_eV_per_atom": -1.378, "band_gap_with_spin_orbit_eV": 0.78, "dimensions_of_bonding": 2, "is_polar": false, "nearest_neighbours_Å": {"Pu–Br": 2.66, "Li–Br": 2.67}, "neighbours": {"Li": "6 Br (4 at 2.67 and 2 at 2.87 Å) [LiBr₆ octahedron]", "Pu": "6 Br (2 at 2.66 and 4 at 2.69 Å) [PuBr₆ octahedron]", "Br1": "1 Pu at 2.66 Å and 1 Li at 2.87 Å", "Br2": "1 Li at 2.67 Å and 1 Pu at 2.69 Å"}, "shortest_distances_of_other_pairs_Å": {"Li–Pu": 3.84}, "lowest_mixture_of_other_formulas": [{"formula": "Li2PuBr6", "space_group": "C2/m", "share_of_atoms": 0.562, "formation_energy_eV_per_atom": -1.662, "structure_is_by_analogy": true}, {"formula": "PuBr4", "space_group": "C2/c", "share_of_atoms": 0.312, "formation_energy_eV_per_atom": -1.583, "structure_is_by_analogy": true}, {"formula": "Br2", "share_of_atoms": 0.125}], "energy_above_that_mixture_meV_per_atom": 84}, "structure": {"cell": {"a": 6.747, "b": 11.501, "c": 6.71, "beta": 110.48}, "sites": [["Li", "2a", 0, 0, 0], ["Pu", "2d", 0, 0.5, 0.5], ["Br", "4i", 0.2577, 0, 0.7381], ["Br", "8j", 0.2501, 0.1624, 0.2453]], "relaxed_in": "r²SCAN+rVV10", "before_relaxation": {"source": "a calculated one from the Alexandria database", "space_group": "C2/m", "cell": {"a": 7.01, "b": 12.944, "c": 7.009, "beta": 112.82}, "sites": [["Li", "2a", 0, 0, 0], ["Pu", "2d", 0, 0.5, 0.5], ["Br", "4i", 0.2708, 0, 0.7281], ["Br", "8j", 0.2471, 0.1448, 0.2457]]}}, "notes_on_the_results": {"notes": ["Through its 6 Br, Li shares edges with 2 Pu, and corners with 2 Pu. Through its 6 Br, Pu shares edges with 2 Li, and corners with 2 Li.", "The strongest bonds, judged by their lengths, form layers, and the shortest contact between those is Br–Br at 3.86 Å."]}, "run_times": {"relaxation_and_ground_state": ["The learned potential PET-OMat, first guess at the structure, which DFT may not use (8 atoms): 8 s on 4 vCPUs (AMD EPYC).", "r²SCAN+rVV10 single point, 4 runs (8 atoms, spin-polarised): from 25 s (60 k-points, light settings) to 3.1 min (36 k-points) on 4 vCPUs (Intel Xeon), summing to 5.2 min.", "r²SCAN+rVV10 single point, 10 runs (spin-polarised): from 16 s to 2.4 min (both of those: 16 atoms, 32 k-points, light settings) on 16 vCPUs, summing to 9.2 min.", "r²SCAN+rVV10 relaxation, 5 runs (spin-polarised): from 64 s (8 atoms, 192 k-points, 2 steps) to 4.3 min (16 atoms, 96 k-points, 2 steps) on 16 vCPUs (Intel Xeon), summing to 12 min.", "r²SCAN+rVV10 single point with band energies, 4 runs (16 atoms, spin-polarised): from 2.3 min (96 k-points, bands at 17 k-points) to 4.2 min (96 k-points, bands at 34 k-points) on 16 vCPUs (Intel Xeon), summing to 13 min.", "r²SCAN+rVV10+SOC single point with band energies (16 atoms, 32 k-points, bands at 13 k-points): 2.8 min on 16 vCPUs (AMD EPYC).", "Together these used 10 vCPU-hours."]}}